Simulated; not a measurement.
{"step": "Ir(EtCp)(cod)* → Ir(cyclo[CCH2CH2CHCHCH2CH2CH])(EtCp)* + H*", "covered_by": "NH*, 6 in the cell, or 3.7 a nm²", "abbreviations": {"EtCp": "ethylcyclopentadienyl, C7H9", "cod": "1,5-cyclooctadiene, C8H12"}, "face": "Ir(111)", "about": "Part of a network of reactions for the thermal atomic layer deposition of Ir on itself. The slab was cut from the crystal at rev-vdW-DF2's lattice (a = 3.859 Å), and is 11.1 Å thick, with its lowest 67% of atoms held. In rev-vdW-DF2's tests of this slab with Cl, CO and an adatom, a finer k-mesh than the energies' moved an energy of adsorption by up to 0.02 eV (1.0%), a wider cell (where the site was the same) by 0.05 eV (2.3%), and more held layers by 0.06 eV (2.9%), where the percentages are of those energies' mean size.", "method": "Plane-wave PAW DFT in our DFT code. rev-vdW-DF2 made the structures and vibrations, from starts that learned potentials proposed, and r²SCAN+rVV10, optB88-vdW and RPBE are single points on those structures. optB88-vdW is close kin to rev-vdW-DF2, so their agreement shows little. RPBE has no dispersion, so it binds large fragments too weakly, to the slab and to each other. A star marks what is adsorbed. Energies are electronic, with no zero-point energy unless they say so. PET-MAD ran with D3 dispersion. The slab is Ir150, with its lowest 100 atoms held, in a cell of 1.61 nm² by 30 Å, with a dipole correction. Its k-mesh is 2×2 shifted for structures and 3×3 shifted for energies, which are extrapolated from a Gaussian smearing of 0.2 eV. Each energy had a search for lower electronic states. rev-vdW-DF2's also tested for a magnet, and the other methods have spin only where it found one. In a bond or a structure the slab's atoms are marked (s) and the layer's (l), and z is from the slab's highest atom under the layer alone. Atoms count as bonded within 1.22 times the sum of their covalent radii plus 0.1 Å, and hollows of different stacking aren't told apart. Wavenumbers are with the slab held still, so by the reduced mass the stretch of a bond to one of its atoms is too low, by up to about half where that atom is much the lighter. The layer is held still too, so the stretch of a heavy atom's bond to one of its light atoms can be several times too low. The layer's copies are spectators, and whatever the equation names is added to them. Every structure has that same count, which stay whole on the slab but are arranged anew, and its energy is taken against the layer alone, as its own search arranged it, which needn't be the lowest way. What is added can squeeze the spectators into the rest of a small cell, which can cost more than on a wide face at this coverage. Only a metal atom that is added, bare or in a complex, may bond to spectators, and not if one of its ligands is their like. Any other bond to one counts as another species, and so as another step. Whether such a layer would form, or last at a process's temperature, isn't tested here. Each reactant and product is at its lowest found, in a cell of its own with the whole layer. But Ir(EtCp)(cod)* was sought by landing the free molecule, so a lower form may lie behind a barrier. A path may pass through such a form, and the values still count from the given one.", "the_layer_alone_in_rev-vdW-DF2": {"copies_by_their_bonds": {"N to 3 Ir": 6}}, "search": "The learned potential PET-MAD began 18 scans and 40 guesses with the bonds half made, tried tops in 80 further arrangements of the spectators, and refined the lowest. DFT tried 3 of its lowest paths, and a lower one may exist. Moves between sites, of the spectators too, are taken to be faster than the step.", "known_errors": ["Against 15 barriers of small molecules on Ru, Rh, Ir and NiAl, derived from measurements (three are those of functionals that match molecular beams, one of them RPBE), the mean absolute error was 0.41 eV (46% of the mean size) in rev-vdW-DF2, 0.50 (55%) in r²SCAN+rVV10, 0.35 (39%) in optB88-vdW and 0.16 (18%) in RPBE. On average rev-vdW-DF2 put the 7 from the gas 0.56 eV (77%) too low, the 5 splittings on the surface 0.29 eV (31%) too low and the 3 recombinations 0.28 eV (22%) too high. In rev-vdW-DF2, 29 differences between them of over 0.2 eV (0.87 on average) were 58% off, and 86% had the right sign. So rev-vdW-DF2 missed our pass mark (0.2 eV and 25%, with differences under 50% off and 85% right in sign). RPBE met it. Trends between faces are barely tested. No measured case had a halogen, a precursor or a large ligand, or was on Mo or a silicide.", "In all 26 whole reactions that were checked against tabulated enthalpies (of metal halides, carbonyls and RuO₄), all four methods put the way from the gaseous precursor to the film too far uphill, by a mean 1.6 to 1.9 eV a molecule (47% to 57% of the mean size). Their spread doesn't show this error, and how it's shared among the steps is unknown.", "That check is of clean faces. Among spectators only two values were checked, water's binding among O on Ru and CO's barrier to burning among O on Rh (with 0.44 of a layer, against the measured 0.5), and the mean absolute error was 0.18 eV (20% of the mean size) in rev-vdW-DF2, 0.33 (37%) in r²SCAN+rVV10, 0.18 (21%) in optB88-vdW and 0.27 (30%) in RPBE. These are too few for a pass.", "A lower arrangement may exist. A fragment that is no step's reactant has seldom had such a start.", "Of 161 random states and tops on covered faces, a search twice as long from another seed found one lower by over 0.1 eV for 29 (18%), by 1.12 eV at most, and only a higher one for 25. It found one for 1 of the 2 that had none.", "In 14 random cases with no spin in the narrower cells, VASP's r²SCAN+rVV10 gave the saddles' heights over their two ends within 0.008 eV of this program's on average (1.0% of their mean size), and 0.04 eV at worst."], "outcome": "The top is a saddle that was converged on DFT's forces, with a negative curvature along its mode. DFT relaxations from its two sides gave the structures before and after it. Those could stop at 0.05 eV/Å, so either may be a shelf and no true minimum.", "top_above_the_reactants_eV": {"covered": {"rev-vdW-DF2": 0.66, "r²SCAN+rVV10": 0.53, "optB88-vdW": 0.76}, "clean": {"rev-vdW-DF2": 0.51, "r²SCAN+rVV10": 0.4, "optB88-vdW": 0.58, "RPBE": 1.08}}, "top_above_the_free_molecule_eV": {"covered": {"rev-vdW-DF2": -0.47, "r²SCAN+rVV10": -0.87, "optB88-vdW": -0.59, "RPBE": 1.73, "range": "2.60 eV, 284% of their mean size (0.40 eV without RPBE)", "signs": "differ, but only by RPBE's"}, "clean": {"rev-vdW-DF2": -0.83, "r²SCAN+rVV10": -1.25, "optB88-vdW": -0.88, "RPBE": 1.32}}, "rise_of_the_top_from_the_clean_face_eV": {"rev-vdW-DF2": 0.36, "r²SCAN+rVV10": 0.38, "optB88-vdW": 0.29, "RPBE": 0.41, "range": "0.12 eV, 33% of their mean size (0.09 eV without RPBE)", "signs": "agree"}, "rates": {"about": "By transition-state theory, at kT/h over the highest in free energy of the top and the two sides, with no tunnelling, diffusion or count of equivalent paths. Where two fragments meet, a constant is per site, and is to be multiplied by both coverages. The adsorbate's atoms vibrate harmonically on a rigid slab, with imaginary modes and those under 50 cm⁻¹ raised to that, which understates the entropy of what is loosely bound. They leave out the layer's own vibrations and the entropy of its arrangements. The products apart have no energy here, so no rise to them is counted.", "°C": [200, 300, 400], "forward": {"rev-vdW-DF2_zero_point_change_to_the_top_eV": -0.23, "rev-vdW-DF2_prefactor_over_the_top_at_300_°C_per_s": "4.3e+12", "log10_rate_constant_per_s": {"rev-vdW-DF2": [8.0, 8.9, 9.5], "r²SCAN+rVV10": [9.4, 10.0, 10.5], "optB88-vdW": [6.9, 7.9, 8.7], "RPBE": [0.3, 2.5, 4.1], "range": [9.1, 7.5, 6.4], "range_without_RPBE": [2.5, 2.1, 1.8]}}, "from_the_gas": {"about": "Of an ideal gas that is trapped at every collision, and then either leaves or takes this step, on 15 sites a nm². It assumes a free way to where the path begins, which may be a ready hole in the layer, so the real chance may be orders of magnitude lower.", "collisions_per_site_and_s_at_10_Pa": [4100.0, 3700.0, 3400.0], "log10_chance_per_collision_if_the_way_in_is_free": {"rev-vdW-DF2": [0.0, -0.3, -0.8], "r²SCAN+rVV10": [0.0, 0.0, 0.0], "optB88-vdW": [0.0, 0.0, -0.2], "RPBE": [-22.5, -19.4, -17.2], "range": [22.5, 19.4, 17.2], "range_without_RPBE": [0.0, 0.3, 0.8]}}}, "in_rev-vdW-DF2": {"apart": {"Ir(EtCp)(cod)*": "it lies clear of the slab"}, "along_the_path": {"before": {"eV_against_the_top_on_the_structures_mesh": -0.71, "parting_C30–H31_Å": 1.12, "bonded": "no bond to the slab"}, "top": {"eV_against_the_top_on_the_structures_mesh": 0.0, "parting_C30–H31_Å": 1.72, "bonded": "C to 1 Ir; H to 1 Ir"}, "after": {"eV_against_the_top_on_the_structures_mesh": -0.27, "parting_C30–H31_Å": 2.53, "bonded": "C to 1 Ir; H to 3 Ir"}}, "at_the_top": {"bonds_to_the_slab_Å": {"C30–Ir(s)": [2.21], "H31–Ir(s)": [1.64]}, "own_bonds_Å": {"C2–C6": 1.53, "Ir1–C9": 2.23, "C6–C9": 1.5, "Ir1–C10": 2.21, "C9–C10": 1.45, "Ir1–C12": 2.32, "C10–C12": 1.44, "Ir1–C14": 2.32, "C12–C14": 1.42, "Ir1–C16": 2.25, "C9–C16": 1.44, "C14–C16": 1.44, "Ir1–C18": 2.14, "Ir1–C20": 2.12, "C18–C20": 1.44, "C20–C22": 1.52, "C22–C25": 1.53, "Ir1–C28": 2.1, "C25–C28": 1.53, "Ir1–C30": 2.21, "C28–C30": 1.44, "C30–C32": 1.51, "C18–C35": 1.52, "C32–C35": 1.54}, "bader_charge_e": 0.03, "bader_charges_e": {"Ir1": 0.53, "C2": 0.02, "C6": 0.08, "C9": -0.07, "C10": -0.12, "C12": -0.1, "C14": -0.11, "C16": -0.15, "C18": -0.1, "C20": -0.08, "C22": 0.06, "C25": 0.04, "C28": -0.09, "C30": -0.21, "C32": 0.05, "C35": 0.05}, "work_function_eV": {"the_layer_alone": 4.24, "with_it": 3.7}, "wavenumbers_cm-1": "735i 30 34 46 58 72 79 94 113 133 151 163 197 214 222 245 264 280 293 313 322 333 353 387 409 427 442 497 535 567 572 618 630 675 694 767 776 781 796 815 825 835 845 857 877 889 891 897 927 958 970 974 991 995 1001 1028 1042 1044 1057 1057 1075 1129 1153 1160 1184 1186 1210 1212 1231 1246 1271 1275 1293 1296 1305 1321 1331 1338 1358 1359 1371 1378 1405 1423 1427 1432 1436 1446 1455 1459 1864 2544 2721 2890 2900 2928 2938 2940 2944 2945 2955 2968 2980 2985 2994 3007 3015 3054 3089 3116 3144", "to_the_nearest_spectators_Å": ["H3–H(l) 2.60", "H26–H(l) 2.71", "H31–N(l) 2.79"], "structure_Å": "Ir1 0.00 0.00 4.05; C2 -2.64 2.72 3.90; H3 -3.16 3.64 4.21; H4 -1.59 2.96 3.70; H5 -3.09 2.40 2.95; C6 -2.76 1.65 4.99; H7 -3.83 1.48 5.21; H8 -2.31 2.01 5.93; C9 -2.13 0.34 4.63; C10 -1.52 -0.60 5.54; H11 -1.37 -0.43 6.61; C12 -1.21 -1.81 4.84; H13 -0.75 -2.70 5.27; C14 -1.56 -1.62 3.48; H15 -1.43 -2.33 2.66; C16 -2.11 -0.30 3.34; H17 -2.50 0.13 2.41; C18 1.86 -0.08 5.09; H19 1.86 -0.90 5.81; C20 1.12 1.10 5.47; H21 0.63 1.07 6.45; C22 1.47 2.50 5.01; H23 0.65 3.17 5.32; H24 2.37 2.87 5.53; C25 1.63 2.59 3.49; H26 1.30 3.56 3.11; H27 2.69 2.50 3.18; C28 0.80 1.50 2.81; H29 -0.01 1.91 2.17; C30 1.37 0.26 2.33; H31 0.21 -0.67 1.46; C32 2.72 -0.28 2.75; H33 2.73 -1.37 2.58; H34 3.53 0.12 2.06; C35 3.09 0.00 4.21; H36 3.84 -0.75 4.53; H37 3.58 0.98 4.31; Ir(s) 1.06 -0.11 0.17; H(l) -3.05 5.31 2.22; H(l) 1.05 6.13 2.25; N(l) 1.07 -3.32 1.22"}}, "notes": ["Ir(EtCp)(cod)* is bound differently on the clean face (C to 1 Ir), so the two faces' values are of unlike states.", "In RPBE the reactant lies above the free molecule at this structure, so barriers and rates from that state mean little there."], "doubts": ["The barrier to getting through the layer from the gas has no estimate here, and may be what limits this step."], "run_times": ["a search for a fragment's layers with the learned potential PET-MAD (200 atoms): 5,851 s on 16 vCPUs (AMD EPYC).", "anneals by molecular dynamics, and relaxations with a learned potential, and not DFT (162 atoms): 202 s on one shared H100.", "relaxations with a learned potential, and not DFT (162 atoms): 1 s on one shared H100.", "rev-vdW-DF2 relaxation of a slab in our DFT code, 5 runs (162 atoms): 219 to 295 s each on 16 vCPUs (AMD EPYC).", "a run of our DFT code that needed more memory, 3 runs (162 to 199 atoms): 263 to 478 s each on 16 vCPUs (AMD EPYC, Intel Xeon).", "rev-vdW-DF2 single point on a slab in our DFT code, with a search for lower electronic states, 3 runs (162 to 199 atoms): 749 to 1,281 s each on 32 vCPUs (AMD EPYC, Intel Xeon).", "a search for a fragment's poses with the learned potential PET-MAD (187 atoms): 888 s on 16 vCPUs (AMD EPYC).", "a search for a step's saddles with the learned potential PET-MAD, 2 runs (187 to 199 atoms): 1,685 to 2,837 s each on 16 vCPUs (AMD EPYC).", "a search for a fragment's poses among spectators with the learned potential PET-MAD (199 atoms): 1,334 s on 16 vCPUs (Intel Xeon).", "rev-vdW-DF2 search for a saddle and its ends in our DFT code, with the learned potential PET-MAD choosing the steps (199 atoms): 2,537 s on 16 vCPUs (AMD EPYC).", "r²SCAN+rVV10 single point on a slab in our DFT code, with a search for lower electronic states, 2 runs (162 to 199 atoms): 605 to 921 s each on 16 vCPUs (AMD EPYC).", "optB88-vdW single point on a slab in our DFT code, with a search for lower electronic states, 2 runs (162 to 199 atoms): 221 to 484 s each on 16 vCPUs (AMD EPYC, Intel Xeon).", "RPBE single point on a slab in our DFT code, with a search for lower electronic states, 2 runs (162 to 199 atoms): 182 to 821 s each on 16 vCPUs (AMD EPYC, Intel Xeon).", "rev-vdW-DF2 single point on a slab in our DFT code, with a search for lower electronic states (162 atoms): 107 s on 16 vCPUs (AMD EPYC).", "rev-vdW-DF2 force constants of an adsorbate by finite differences in our DFT code, 7 runs (199 atoms): 1,912 to 5,105 s each on 16 vCPUs (AMD EPYC, Intel Xeon)."]}